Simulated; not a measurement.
{"formula": "Sc4Sb2AsS", "space_group": "P2/m", "property": "relaxed structure and formation energy", "method": {"name": "r²SCAN", "program": "dft", "known_error": "On compounds other than oxides and halides in our tests, it missed measured formation enthalpies by 0.06 eV per atom and volumes by 1.6% on average. Its competing phases and elements may have used any of our builds. Put on one zero, their energies agreed within 0.13 meV per atom in nine of ten, but about one magnetic run in fifty ended in another state."}, "notes": ["A learned potential took the relaxation's first steps, and DFT finished it. No distortion of lower symmetry was looked for, except any that an order of spins or orbitals brings, so the crystal may be unstable against one.", "The values with spin–orbit coupling rest on a further run, with no atom moved. All the others leave it out.", "The hull is built from a list of measured and predicted phases of these elements, in the same method. Most of those were relaxed by a learned potential and then loosely by DFT, which in a few left the potential's cell as it was.", "In our tests the cohesive energies of 22 transition metals missed by 0.4 eV per atom on average, and a compound carries its elements' errors in proportion.", "The states at the Fermi level are averaged over about 0.1 eV.", "A label such as Sc1 counts that element's sites, in the structure's order.", "Our list of phases has no other structure of this formula, so none was compared."], "structure": {"cell": {"a": 6.836, "b": 3.951, "c": 6.942, "beta": 109.17}, "sites": [["Sc", "2m", 0.2434, 0, 0.728], ["Sc", "2n", 0.2573, 0.5, 0.2719], ["Sb", "1a", 0, 0, 0], ["Sb", "1e", 0.5, 0.5, 0], ["As", "1f", 0, 0.5, 0.5], ["S", "1g", 0.5, 0, 0.5]], "relaxed_in": "r²SCAN", "before_relaxation": {"source": "a calculated one from the Alexandria database", "space_group": "P2/m", "cell": {"a": 6.833, "b": 3.95, "c": 6.966, "beta": 109.03}, "sites": [["Sc", "2m", 0.2437, 0, 0.7262], ["Sc", "2n", 0.2595, 0.5, 0.2743], ["Sb", "1a", 0, 0, 0], ["Sb", "1e", 0.5, 0.5, 0], ["As", "1f", 0, 0.5, 0.5], ["S", "1g", 0.5, 0, 0.5]]}}, "values": {"formation_energy_eV_per_atom": -1.457, "energy_above_hull_meV_per_atom": 44, "cohesive_energy_eV_per_atom": 4.84, "band_gap_eV": 0.0, "states_at_fermi_level_per_eV_per_atom": 0.29, "unenhanced_sommerfeld_coefficient_mJ_per_K2_per_mol_of_atoms": 0.69, "density_g_per_cm3": 4.97, "volume_Å3_per_atom": 22.14, "magnetic_order": "none", "formation_energy_with_spin_orbit_eV_per_atom": -1.458, "band_gap_with_spin_orbit_eV": 0.0, "states_at_fermi_level_with_spin_orbit_per_eV_per_atom": 0.3, "dimensions_of_bonding": 3, "is_polar": false, "nearest_neighbours_Å": {"Sc–S": 2.72, "Sc–As": 2.73, "Sc–Sb": 2.89}, "neighbours": {"Sc1": "1 S at 2.72 Å, 2 As at 2.73 Å and 3 Sb (2 at 2.89 and 1 at 2.90 Å)", "Sc2": "1 As at 2.73 Å, 2 S at 2.73 Å and 3 Sb at 2.89 Å", "Sb1": "6 Sc (4 at 2.89 and 2 at 2.90 Å) [octahedron, angles 86 to 94°]", "Sb2": "6 Sc at 2.89 Å [octahedron, angles 86 to 94°]", "As": "6 Sc at 2.73 Å [AsSc₆ octahedron]", "S": "6 Sc (2 at 2.72 and 4 at 2.73 Å) [SSc₆ octahedron]"}, "shortest_distances_of_other_pairs_Å": {"Sc–Sc": 3.76, "Sb–Sb": 3.95}, "lowest_mixture_of_other_formulas": [{"formula": "ScSb", "space_group": "Fm-3m", "share_of_atoms": 0.375, "formation_energy_eV_per_atom": -1.121, "structure_is_from": "the Materials Project"}, {"formula": "Sc3As2S", "space_group": "Immm", "share_of_atoms": 0.375, "formation_energy_eV_per_atom": -1.797, "structure_is_from": "OQMD"}, {"formula": "Sc2SbS", "space_group": "Pnma", "share_of_atoms": 0.25, "formation_energy_eV_per_atom": -1.631, "structure_is_from": "OQMD"}], "energy_above_that_mixture_meV_per_atom": 44}, "notes_on_the_results": {"notes": ["Through its 2 As and 1 S, Sc1 shares edges with 3 Sc, and corners with 9 Sc (Sc–S/As–Sc 93 to 180°). Through its 1 As and 2 S, Sc2 shares edges with 3 Sc, and corners with 9 Sc (Sc–S/As–Sc 93 to 180°). That count leaves out Sb.", "The formation energy is relative to hcp Sc (ferromagnetic in r²SCAN, unlike the real metal; the moments lower that metal by about 40 meV per Sc atom), rhombohedral Sb, black As (not its usual form) and orthorhombic S₈.", "No lower state came from starting with parallel spins."]}, "run_times": {"relaxation_and_ground_state": ["The learned potential PET-MAD, first guess at the structure, which DFT may not use (8 atoms): 12 s on 4 vCPUs (Intel Xeon).", "r²SCAN single point, 4 runs (8 atoms): from 11 s (200 k-points, light settings) to 17 s (200 k-points, spin-polarised, light settings) on 4 vCPUs (AMD EPYC), summing to 56 s.", "r²SCAN single point (8 atoms, 490 k-points): 11 s on 16 vCPUs (AMD EPYC).", "r²SCAN relaxation, 2 runs (8 atoms): 10 s (240 k-points, 5 steps) and 15 s (490 k-points, 4 steps) on 16 vCPUs (AMD EPYC).", "r²SCAN single point with band energies (8 atoms, 250 k-points, bands at 366 k-points): 12 s on 16 vCPUs (AMD EPYC).", "r²SCAN single point with density of states (8 atoms, 120 k-points, 960-point k-mesh for the density of states): 9 s on 16 vCPUs (AMD EPYC).", "r²SCAN+SOC single point with density of states (8 atoms, 120 k-points, 960-point k-mesh for the density of states): 28 s on 16 vCPUs (AMD EPYC).", "Together these used 27 vCPU-minutes."]}}